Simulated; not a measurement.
{"formula": "C6H8O6", "space_group": "P2_1", "property": "orbital make-up of the electronic states", "method": {"name": "r²SCAN+rVV10, with Löwdin's projections of the states", "program": "our DFT code", "known_error": "In our tests on 61 crystals, our DFT code and VASP agreed within 0.05 eV on a centre and 1 point on a share nine times in ten, but another choice of orbitals often changes a share by 10 to 60% of itself, and typically moves a centre by 0.1 eV, or by 0.3 for an early metal's d and 0.7 for a metal's p."}, "notes": ["Our DFT code projects the states on free atoms' orbitals, made orthogonal by Löwdin's method, and our own script averages over energy, so counts and shares are approximate.", "A shell's centre is the mean energy of the middle 80% of its filled states, over all its element's atoms, and its marks are the means around their 10% and 90% points. Its count includes its share of the bonds, so a formally empty shell has one too.", "What a shell has below the lowest energy that is counted, as in the 2s bands of N, O and F, is left out, so its count can be short.", "Energies are from the valence-band top, and states are counted down to −12 eV. A shell may have gaps between its marks, so its centre is a mean and needn't be a level. Weight in a distant band can pull a mark far out, and the centre too.", "The shares of the highest filled and the lowest empty state are means over any states that are degenerate with them. Those within 0.3 eV can differ, since a flatter band nearby can outweigh that state.", "The rest of the states lies in shells that aren't named, such as most elements' outer s, or in no orbital, as between the atoms.", "The remaining notes are on the crystal's structure and ground state.", "In a crystal of molecules, the gap in r²SCAN+rVV10 was typically 35 to 45% narrower than by G₀W₀ in our tests."], "values": {"filled_shells": {"C 2p": {"electrons_per_atom": 2.3, "centre_eV": -5.32, "lower_mark_eV": -9.0, "upper_mark_eV": -1.4}, "H 1s": {"electrons_per_atom": 0.6, "centre_eV": -5.4, "lower_mark_eV": -9.1, "upper_mark_eV": -1.3}, "O 2p": {"electrons_per_atom": 4.6, "centre_eV": -3.55, "lower_mark_eV": -8.1, "upper_mark_eV": -0.6}}, "shares_within_0.3_eV_of_the_valence_band_top_percent": {"O 2p": 74, "C 2p": 18, "H 1s": 4, "the rest": 4}, "shares_within_0.3_eV_of_the_conduction_band_bottom_percent": {"C 2p": 52, "O 2p": 34, "H 1s": 7, "the rest": 7}, "shares_of_the_highest_filled_state_percent": {"O 2p": 73, "C 2p": 19, "H 1s": 4, "the rest": 4}, "shares_of_the_lowest_empty_state_percent": {"C 2p": 50, "O 2p": 32, "H 1s": 10, "the rest": 8}}, "structure": {"cell": {"a": 6.442, "b": 7.304, "c": 6.661, "beta": 93.46}, "sites": [["C", "2a", 0.0859, 0, 0.2866], ["C", "2a", 0.1731, 0.9435, 0.4955], ["C", "2a", 0.2675, 0.5829, 0.2202], ["C", "2a", 0.3502, 0.816, 0.444], ["C", "2a", 0.3943, 0.7155, 0.1012], ["C", "2a", 0.4143, 0.8844, 0.2384], ["H", "2a", 0.0046, 0.1306, 0.2783], ["H", "2a", 0.0554, 0.8738, 0.5789], ["H", "2a", 0.1097, 0.3941, 0.9194], ["H", "2a", 0.1582, 0.1749, 0.6485], ["H", "2a", 0.2195, 0.8582, 0.9188], ["H", "2a", 0.4327, 0.4478, 0.7572], ["H", "2a", 0.4741, 0.8085, 0.5616], ["H", "2a", 0.4536, 0.1519, 0.9125], ["O", "2a", 0.042, 0.3564, 0.789], ["O", "2a", 0.1777, 0.4455, 0.1599], ["O", "2a", 0.2643, 0.0203, 0.1729], ["O", "2a", 0.2642, 0.0913, 0.6035], ["O", "2a", 0.2673, 0.632, 0.4128], ["O", "2a", 0.3065, 0.7504, 0.9074]], "relaxed_in": "r²SCAN+rVV10", "starting_structure": "a measured one from the Crystallography Open Database"}, "ground_state": {"method": "r²SCAN+rVV10", "program": "our DFT code", "energy_above_hull_meV_per_atom": 219, "magnetic_order": "none"}, "run_times": {"this_property": ["Our DFT code, r²SCAN+rVV10 single point with density of states (40 atoms, 4×4×4 k-mesh, 648-point k-mesh for the density of states): 94 s on 16 vCPUs (AMD EPYC)."]}}